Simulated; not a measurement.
{"title": "On amorphous HfF₄, Zn(CH₃)₂ hands one CH₃ to one Hf atom, and leaves with one of the surface's halogen atoms", "sort": "barrier of a ligand exchange", "process": "A model of a step in thermal atomic layer etching. Materials and reagents are varied systematically, so this pair needn't be a known or workable etch.", "equation": "F* + Zn(CH₃)₂ → CH₃* + ZnF(CH₃)", "notation": "A star marks what is bound to the surface. Each gas is the one written molecule, though some would condense or form dimers, as those of Al and Ga do strongly.", "surface": "amorphous HfF₄. The reacting atom is one of the top Hf atoms, chosen for its low coordination. It starts with 6 F as neighbours, of which 2 F are terminal. Only paths that hand the ligand to that atom were searched.", "series": [{"series": "On fluorides and fluorinated surfaces, Zn(CH₃)₂ hands one CH₃ to a metal atom, and leaves with one of the surface's halogen atoms", "what_changes": "the surface", "here": "amorphous HfF₄"}, {"series": "On surfaces of HfF₄, Zn(CH₃)₂ hands one CH₃ to a metal atom, and leaves with one of the surface's halogen atoms", "what_changes": "the face or the site", "here": "amorphous HfF₄"}, {"series": "On amorphous HfF₄, a reagent hands one CH₃ to one Hf atom, and leaves with one of the surface's halogen atoms", "what_changes": "the reagent", "here": "Zn(CH₃)₂"}], "method": {"slab": "The slab is the lowest of 16 melts that were quenched within about 25 ps by the learned potential PET-MAD with D3(BJ). Both its sides were relaxed in r²SCAN+rVV10 before its lowest atoms were held. For this record DFT relaxed all but the 41 held atoms of the slab's 105 (Hf₂₁F₈₄), in a periodic cell of 11.80 by 11.80 Å at 90° (1.39 nm²) that is 27.5 Å high.", "dft": "Plane-wave PAW DFT, with a cutoff of 570 eV (around which the plane waves fade out), the Γ point alone, Gaussian smearing of 0.02 eV and a dipole correction. Each gas is one molecule in a box, at the same cutoff. Structures were converged on r²SCAN+rVV10's own forces, to 0.03 eV/Å unless a doubt says otherwise, by our optimiser, in which a learned potential only chooses the next point. Each energy is then a single point with a search for lower electronic states, magnetic ones included. The values in HSE06-D3(BJ), rev-vdW-DF2, RPBE and ωB97M-V are such single points on r²SCAN+rVV10's structures, and not those methods' own minima or saddles. RPBE has no dispersion term, so can put a state that dispersion binds, as it does a large adsorbed molecule, far too high.", "search": "Paths were searched with the potential PET-MAD (PET-MAD-S 1.6, learned from r²SCAN without spin), with D3(BJ) added. From 28 choices of reacting atoms it relaxed 224 poses with the bonds half made, tried to climb from 44 of them to saddles, and drove the bonds from 20 other starts, and found 27 paths, repeats included. The choices were of these sorts: Zn goes to a terminal F of the same Hf atom; Zn goes to a bridging F of the same Hf atom; Zn goes to a bridging F that isn't bonded to that Hf atom; Zn goes to a terminal F that isn't bonded to that Hf atom. 3 of the lowest paths were then tried in DFT. The record gives one that runs downhill from the gas if there is one, and otherwise the lowest, preferring those without side reactions. Each saddle has a negative curvature in DFT, and was followed down on both sides. A lower path, or another reaction altogether, may exist. Any barrier between the gas and the path's start wasn't searched for in DFT. Where a path's products lie above its saddle, it was ranked mostly by their energy in the potential. The potential also searched for deeper bound states, from about 30 starts in which the ligand had already passed. In r²SCAN+rVV10, none had a rise to the products over 0.1 eV above the path's largest.", "zero_point_terms": "They are harmonic, from the vibrations of 16 atoms at and around the reacting bonds, with all the others held.", "warnings": "The optimiser's points go through the program's interface for dynamics, which can warn of a trajectory's energy whenever the search jumps to an unrelated structure. A real change of electronic state at a given structure shows against its single point, and is then listed as a doubt."}, "known_errors": ["This sort missed our check against the temperatures at which chlorosilanes begin to exchange Cl for F on fluoride powders, which tests only an order. Over 14 cases, the path's highest point over the free reagent in r²SCAN+rVV10 put 16 of 22 like pairs (73%) in the measured order, where the mark was 75% and chance gives 50%. No other reagent or sort of surface was tested. Si(CH₃)₄, which doesn't react, lay above SiCl₄ on 5 of the 5 fluorides that have both values, where the mark was 5 of 6. No single step's measured barrier was found.", "A search with twice the effort and another seed led DFT to a highest saddle or a product over 0.1 eV lower in 8 of 28 repeated cases (by up to 1.19 eV), and to another sort of outcome in 3. On bare oxides alone, it found a lower one in 4 of 7. A finer k-mesh changed 14 cases' energies by 0.003 eV on average (0.4% of their mean size), and by at most 0.01.", "Molecules and crystals passed our check of the changes between like cases, against measured or tabulated enthalpies, which include the vibrations that these energies lack. r²SCAN+rVV10's mean errors, with their shares of the enthalpies' mean size, were 0.17 eV (5%) for 19 sublimations of halides, 0.10 eV (9%) for 13 gaseous dimers and adducts, 0.31 eV (33%) for 9 gas reactions that each exchange two to four F for Cl (half of it from InF₃ alone) and 0.33 eV (35%) for 4 reactions that form gaseous acetylacetonates. In the first two groups its values mostly lie above the enthalpies. On r²SCAN+rVV10's structures the four shares were 4, 8, 50 and 52% in HSE06-D3(BJ); 11, 10, 39 and 46% in rev-vdW-DF2; 43, 42, 41 and 53% in RPBE; 4, 5, 35 and 24% in ωB97M-V.", "Energies are electronic ones, extrapolated to no smearing, with no zero-point, thermal or entropy terms and no spin–orbit coupling. They hold for this slab and coverage, and the slab's size wasn't varied for this case."], "doubts": ["An amorphous surface has many unlike sites, and this is one site of one small model."], "reacting_bonds": {"site_and_mechanism": "Zn goes to a terminal F of the same Hf atom", "bonds_to_form": ["C111–Hf101", "Zn106–F58"], "bonds_to_break": ["Zn106–C111"], "bonds_free_to_break_or_stay": ["F58–Hf101"]}, "outcome": "Two saddles were found on the path. The step's largest rise is from intermediate 1 to the products apart.", "values": [{"quantity": "barrier", "definition": "The energy of saddle 1 less that of the path's start. It's the path's largest rise from a minimum to a later saddle. Each method takes its own largest such value, among the sound states that it calculated, so in RPBE it's from the path's start to saddle 2.", "eV": {"r²SCAN+rVV10": 0.1, "HSE06-D3(BJ)": 0.1, "rev-vdW-DF2": 0.1, "RPBE": 0.16, "ωB97M-V": 0.07}, "agreement": "The slab's 4 methods with dispersion span 0.03 eV.", "zero_point_term_to_add_eV": {"r²SCAN+rVV10": -0.02}}, {"quantity": "saddle's energy from the gas", "definition": "The energy of saddle 1 less that of the reactants apart. It's negative where the saddle lies below the gas's level. Each method takes its own largest such value, among the sound states that it calculated, so in RPBE it's from the reactants apart to saddle 2.", "eV": {"r²SCAN+rVV10": -0.52, "HSE06-D3(BJ)": -0.45, "rev-vdW-DF2": -0.24, "RPBE": 0.61, "ωB97M-V": -0.43}, "agreement": "The slab's 4 methods with dispersion agree on the sign, and span 0.28 eV, or 54% of r²SCAN+rVV10's value. RPBE, without dispersion, has the opposite sign to r²SCAN+rVV10.", "zero_point_term_to_add_eV": {"r²SCAN+rVV10": 0.05}}, {"quantity": "reverse barrier", "definition": "The energy of saddle 1 less that of intermediate 1. It's the largest such rise on the way back from the path's end. Each method takes its own largest such value, among the sound states that it calculated, so in RPBE it's from the path's end to saddle 2; and in ωB97M-V it's from the path's end to saddle 1.", "eV": {"r²SCAN+rVV10": 0.19, "HSE06-D3(BJ)": 0.18, "rev-vdW-DF2": 0.11, "RPBE": 0.11, "ωB97M-V": 0.24}, "agreement": "The slab's 4 methods with dispersion span 0.13 eV, or 68% of r²SCAN+rVV10's value.", "zero_point_term_to_add_eV": {"r²SCAN+rVV10": -0.01}}, {"quantity": "largest rise", "definition": "Each method's own largest rise from one state to a later one, between the reactants and the products, among the states that it calculated. In r²SCAN+rVV10 it's from intermediate 1 to the products apart.", "eV": {"r²SCAN+rVV10": 1.92, "HSE06-D3(BJ)": 1.75, "rev-vdW-DF2": 1.48, "RPBE": 1.08, "ωB97M-V": 1.87}, "agreement": "The slab's 4 methods with dispersion span 0.44 eV, or 23% of r²SCAN+rVV10's value.", "zero_point_term_to_add_eV": {"r²SCAN+rVV10": -0.08}}, {"quantity": "adsorption energy", "definition": "The energy of intermediate 1 less that of the reactants apart. It's negative where the gas binds. That state is a chemically bound adduct, with Zn106–F58 formed. Only places near the reacting sites were searched.", "eV": {"r²SCAN+rVV10": -0.71, "HSE06-D3(BJ)": -0.63, "rev-vdW-DF2": -0.36, "RPBE": 0.52, "ωB97M-V": -0.62}, "agreement": "The slab's 4 methods with dispersion agree on the sign, and span 0.35 eV, or 49% of r²SCAN+rVV10's value. RPBE, without dispersion, has the opposite sign to r²SCAN+rVV10.", "zero_point_term_to_add_eV": {"r²SCAN+rVV10": 0.06}}, {"quantity": "reaction energy", "definition": "The energy of the products apart less that of the reactants apart. It's negative where the step releases energy. The surface after was relaxed from this path's end, and may not be in its lowest form.", "eV": {"r²SCAN+rVV10": 1.21, "HSE06-D3(BJ)": 1.11, "rev-vdW-DF2": 1.12, "RPBE": 1.08, "ωB97M-V": 1.19}, "agreement": "The slab's 4 methods with dispersion agree on the sign, and span 0.10 eV, or 8% of r²SCAN+rVV10's value. RPBE, without dispersion, has the same sign as r²SCAN+rVV10.", "zero_point_term_to_add_eV": {"r²SCAN+rVV10": -0.02}}, {"quantity": "reaction energy before anything leaves", "definition": "The energy of the path's end less that of the reactants apart.", "eV": {"r²SCAN+rVV10": -0.71, "HSE06-D3(BJ)": -0.63, "rev-vdW-DF2": -0.33, "RPBE": 0.5, "ωB97M-V": -0.67}, "agreement": "The slab's 4 methods with dispersion agree on the sign, and span 0.38 eV, or 54% of r²SCAN+rVV10's value. RPBE, without dispersion, has the opposite sign to r²SCAN+rVV10.", "zero_point_term_to_add_eV": {"r²SCAN+rVV10": 0.04}}, {"quantity": "desorption energy of what leaves", "definition": "The energy of the products apart less that of the path's end. It includes the surface's relaxation afterwards, and no barrier to it was searched for.", "eV": {"r²SCAN+rVV10": 1.92, "HSE06-D3(BJ)": 1.75, "rev-vdW-DF2": 1.45, "RPBE": 0.58, "ωB97M-V": 1.87}, "agreement": "The slab's 4 methods with dispersion agree on the sign, and span 0.47 eV, or 24% of r²SCAN+rVV10's value. RPBE, without dispersion, has the same sign as r²SCAN+rVV10.", "zero_point_term_to_add_eV": {"r²SCAN+rVV10": -0.06}}], "rate_constants": {"about": "log₁₀ of rates in s⁻¹ over one saddle at one site, by harmonic transition-state theory. Each takes its method's energies, and r²SCAN+rVV10's quantum vibrations of the atoms that the zero-point terms cover, with those under 50 cm⁻¹ raised to that. The spread is that of the methods with dispersion. It isn't the whole error, since tunnelling, other paths, anharmonic motion and the other atoms' entropy are left out. None is given where a barrier is too low for the theory, or from a molecule that the method binds by under 3kT. They haven't been checked against measurements, and aren't rates of growth or etching.", "tables": [{"of": "From the gas over saddle 1. It's for a free site and an ideal gas at 1 Torr, and holds while adsorbed molecules mostly desorb again. None is given where they would mostly fill the site. The products lie above this saddle, so the whole step can be far slower. In RPBE another of the path's rises is larger, so there the step can be slower than this.", "rates": [{"celsius": 150, "log10_per_second": {"r²SCAN+rVV10": null, "HSE06-D3(BJ)": null, "rev-vdW-DF2": 2.6, "RPBE": -6.7, "ωB97M-V": null}}, {"celsius": 250, "log10_per_second": {"r²SCAN+rVV10": null, "HSE06-D3(BJ)": 4.2, "rev-vdW-DF2": 2.2, "RPBE": -5.3, "ωB97M-V": 4.0}}, {"celsius": 350, "log10_per_second": {"r²SCAN+rVV10": 4.2, "HSE06-D3(BJ)": 3.6, "rev-vdW-DF2": 2.0, "RPBE": -4.3, "ωB97M-V": 3.5}, "spread_in_decades": 2.2}]}, {"of": "From the path's start over saddle 1. The molecule can desorb instead, so this doesn't rank gases by how readily they react. The products lie above this saddle, so the whole step can be far slower.", "rates": [{"celsius": 150, "log10_per_second": {"r²SCAN+rVV10": 11.3, "HSE06-D3(BJ)": 11.4, "rev-vdW-DF2": 11.3, "RPBE": null, "ωB97M-V": 11.7}, "spread_in_decades": 0.4}, {"celsius": 250, "log10_per_second": {"r²SCAN+rVV10": 11.5, "HSE06-D3(BJ)": 11.5, "rev-vdW-DF2": 11.5, "RPBE": null, "ωB97M-V": 11.8}, "spread_in_decades": 0.3}, {"celsius": 350, "log10_per_second": {"r²SCAN+rVV10": 11.7, "HSE06-D3(BJ)": 11.7, "rev-vdW-DF2": 11.7, "RPBE": null, "ωB97M-V": 11.9}, "spread_in_decades": 0.2}]}, {"of": "Backwards from intermediate 1 over saddle 1. The molecule can desorb instead, so this doesn't rank gases by how readily they react. In ωB97M-V another of the path's rises is larger, so there the step can be slower than this.", "rates": [{"celsius": 150, "log10_per_second": {"r²SCAN+rVV10": 10.5, "HSE06-D3(BJ)": 10.7, "rev-vdW-DF2": 11.5, "RPBE": null, "ωB97M-V": 10.6}, "spread_in_decades": 1.0}, {"celsius": 250, "log10_per_second": {"r²SCAN+rVV10": 11.0, "HSE06-D3(BJ)": 11.1, "rev-vdW-DF2": 11.8, "RPBE": null, "ωB97M-V": 11.0}, "spread_in_decades": 0.8}, {"celsius": 350, "log10_per_second": {"r²SCAN+rVV10": 11.3, "HSE06-D3(BJ)": 11.3, "rev-vdW-DF2": 11.9, "RPBE": null, "ωB97M-V": 11.3}, "spread_in_decades": 0.6}]}]}, "states": {"about": "All of these are r²SCAN+rVV10's, unless a key names another method. An atom's number is its place in the cell, and a bonded neighbour is any atom within about 1.3 times the sum of the covalent radii, which at a saddle can be a mere contact. Energies count from the surface before the step, with any arriving gas far away. An imaginary wavenumber is from DFT's curvature along a direction that the optimiser's model gave, so its size is a lower limit. Stiff vibrations are the harmonic ones above 1300 cm⁻¹, of the atoms around the reacting bonds alone. A slab's gap and edges are those of the whole thin slab at its k-points, surface states and underside included, so they aren't the material's own. Where a molecule has no bound empty level, its LUMO is a state of its box. The dipole is the whole cell's, and is positive where its positive end is on top.", "in_order": [{"state": "the surface before the step", "is": "a minimum", "lengths_Å": {"F58–Hf101": 1.88}, "bonded_neighbours_Å": {"F58": "Hf101 1.88", "Hf101": "F58 1.88, F29 1.88, F81 2.06, F43 2.08, F40 2.08, F64 2.14"}, "bader_charges_e": {"F58": -0.68, "Hf101": 2.89}, "gap_eV": {"r²SCAN+rVV10": 6.51, "HSE06-D3(BJ)": 8.09}, "band_edges_from_the_vacuum_eV": {"r²SCAN+rVV10": {"highest_filled": -10.42, "lowest_empty": -3.9}, "HSE06-D3(BJ)": {"highest_filled": -11.54, "lowest_empty": -3.45}}, "dipole_e_Å": 0.31}, {"state": "the arriving gas", "is": "a molecule of ZnC₂H₆", "lengths_Å": {"Zn106–C111": 1.91}, "bonded_neighbours_Å": {"Zn106": "C111 1.91, C107 1.91", "C111": "H113 1.09, H112 1.09, H114 1.09, Zn106 1.91"}, "bader_charges_e": {"Zn106": 0.8, "C111": -0.37}, "homo_lumo_gap_eV": {"r²SCAN+rVV10": 5.91, "HSE06-D3(BJ)": 6.18}}, {"state": "the path's start", "is": "a minimum", "energy_eV": -0.61, "lengths_Å": {"C111–Hf101": 2.58, "Zn106–F58": 3.35, "Zn106–C111": 1.97, "F58–Hf101": 1.9}, "bonded_neighbours_Å": {"F58": "Hf101 1.90", "Hf101": "F29 1.88, F58 1.90, F43 2.08, F40 2.16, F64 2.17, F81 2.18, H113 2.29, H114 2.31, C111 2.58", "Zn106": "C107 1.90, C111 1.97", "C111": "H112 1.09, H114 1.09, H113 1.10, Zn106 1.97, Hf101 2.58"}, "bader_charges_e": {"F58": -0.69, "Hf101": 2.84, "Zn106": 0.91, "C111": -0.43, "sum over the atoms from the gas": 0.16}, "gap_eV": {"r²SCAN+rVV10": 3.53, "HSE06-D3(BJ)": 4.49}, "dipole_e_Å": 0.45, "other_bonds_since_the_reactants": "Hf101–H113 and Hf101–H114 formed, and F31–Hf95 parted"}, {"state": "saddle 1", "is": "a saddle", "energy_eV": -0.52, "lengths_Å": {"C111–Hf101": 2.61, "Zn106–F58": 2.47, "Zn106–C111": 1.96, "F58–Hf101": 1.92}, "angles_deg": {"Zn106–C111–Hf101": 101, "F58–Hf101–C111": 74, "C111–Zn106–F58": 77, "Hf101–F58–Zn106": 107}, "imaginary_wavenumber_per_cm": 99, "bonded_neighbours_Å": {"F58": "Hf101 1.92", "Hf101": "F29 1.89, F58 1.92, F43 2.08, F40 2.14, F64 2.15, F81 2.17, H114 2.25, C111 2.61", "Zn106": "C107 1.90, C111 1.96", "C111": "H112 1.09, H113 1.10, H114 1.11, Zn106 1.96, Hf101 2.61"}, "bader_charges_e": {"F58": -0.71, "Hf101": 2.87, "Zn106": 0.92, "C111": -0.45}, "gap_eV": {"r²SCAN+rVV10": 3.33, "HSE06-D3(BJ)": 4.3}, "dipole_e_Å": 0.37, "other_bonds_since_the_reactants": "Hf101–H114 formed, and F31–Hf95 parted"}, {"state": "intermediate 1", "is": "a minimum", "energy_eV": -0.71, "lengths_Å": {"C111–Hf101": 2.41, "Zn106–F58": 2.11, "Zn106–C111": 2.09, "F58–Hf101": 1.96}, "bonded_neighbours_Å": {"F58": "Hf101 1.96, Zn106 2.11", "Hf101": "F29 1.88, F58 1.96, F43 2.10, F64 2.15, F81 2.18, F40 2.19, C111 2.41", "Zn106": "C107 1.91, C111 2.09, F58 2.11", "C111": "H113 1.09, H114 1.10, H112 1.10, Zn106 2.09, Hf101 2.41"}, "bader_charges_e": {"F58": -0.73, "Hf101": 2.84, "Zn106": 1.0, "C111": -0.62}, "gap_eV": {"r²SCAN+rVV10": 3.64, "HSE06-D3(BJ)": 4.63}, "dipole_e_Å": 0.44, "other_bonds_since_the_reactants": "F31–Hf95 parted"}, {"state": "saddle 2", "is": "a saddle", "energy_eV": -0.65, "lengths_Å": {"C111–Hf101": 2.27, "Zn106–F58": 1.93, "Zn106–C111": 2.6, "F58–Hf101": 2.03}, "angles_deg": {"Zn106–C111–Hf101": 87, "F58–Hf101–C111": 82, "C111–Zn106–F58": 75, "Hf101–F58–Zn106": 116}, "imaginary_wavenumber_per_cm": 23, "bonded_neighbours_Å": {"F58": "Zn106 1.93, Hf101 2.03", "Hf101": "F29 1.88, F58 2.03, F43 2.12, F64 2.16, F81 2.17, F40 2.26, C111 2.27", "Zn106": "C107 1.91, F58 1.93, F31 2.19", "C111": "H114 1.10, H113 1.10, H112 1.10, Hf101 2.27"}, "bader_charges_e": {"F58": -0.74, "Hf101": 2.79, "Zn106": 1.08, "C111": -0.52}, "gap_eV": {"r²SCAN+rVV10": 4.08, "HSE06-D3(BJ)": 5.09}, "dipole_e_Å": 0.52, "other_bonds_since_the_reactants": "F31–Zn106 formed, and F31–Hf95 parted"}, {"state": "the path's end", "is": "a minimum", "energy_eV": -0.71, "lengths_Å": {"C111–Hf101": 2.22, "Zn106–F58": 1.91, "Zn106–C111": 3.47, "F58–Hf101": 2.03}, "bonded_neighbours_Å": {"F58": "Zn106 1.91, Hf101 2.03", "Hf101": "F29 1.88, F58 2.03, F43 2.15, F81 2.17, F64 2.17, F40 2.32, C111 2.22", "Zn106": "C107 1.91, F58 1.91, F31 2.24, F36 2.24", "C111": "H114 1.09, H112 1.09, H113 1.10, Hf101 2.22"}, "bader_charges_e": {"F58": -0.74, "Hf101": 2.77, "Zn106": 1.11, "C111": -0.48}, "gap_eV": {"r²SCAN+rVV10": 3.71, "HSE06-D3(BJ)": 4.8}, "dipole_e_Å": 0.55, "other_bonds_since_the_reactants": "F31–Zn106 and F36–Zn106 formed, and F31–Hf95 parted"}, {"state": "the surface after the step", "is": "a minimum", "lengths_Å": {"C111–Hf101": 2.17}, "stiff_vibrations_per_cm": [1397, 1407, 2998, 3065, 3078], "bonded_neighbours_Å": {"Hf101": "F29 1.88, F81 2.06, F40 2.08, F43 2.12, F64 2.21, C111 2.17", "C111": "H112 1.09, H114 1.10, H113 1.10, Hf101 2.17"}, "bader_charges_e": {"Hf101": 2.75, "C111": -0.58}, "gap_eV": {"r²SCAN+rVV10": 3.83, "HSE06-D3(BJ)": 4.97}, "band_edges_from_the_vacuum_eV": {"r²SCAN+rVV10": {"highest_filled": -7.65, "lowest_empty": -3.82}, "HSE06-D3(BJ)": {"highest_filled": -8.32, "lowest_empty": -3.36}}, "dipole_e_Å": 0.35, "other_bonds_since_the_reactants": "F31–Hf95 parted"}, {"state": "the leaving gas", "is": "a molecule of ZnCH₃F", "lengths_Å": {"Zn106–F58": 1.73}, "stiff_vibrations_per_cm": [1452, 1453, 3039, 3124, 3126], "bonded_neighbours_Å": {"F58": "Zn106 1.73", "Zn106": "F58 1.73, C107 1.89"}, "bader_charges_e": {"F58": -0.72, "Zn106": 1.01}, "homo_lumo_gap_eV": {"r²SCAN+rVV10": 6.9, "HSE06-D3(BJ)": 7.4}}]}, "structures": {"about": "Positions in Å of the reacting groups and the atoms that hold them, with the vacuum along +z. The minima and saddles are r²SCAN+rVV10's. The slab is periodic in its plane, so two bonded atoms may be printed a cell apart.", "the path's start": "F29 11.36 6.21 16.47; F31 5.84 5.65 15.07; F36 6.23 9.37 16.50; F40 10.37 8.67 15.72; F43 10.86 7.35 13.74; F58 8.49 7.25 16.54; F64 8.36 6.80 13.85; F81 10.49 4.91 14.15; Hf101 9.86 6.59 15.40; Zn106 6.96 4.40 17.41; C107 5.42 4.45 18.53; H108 5.03 5.46 18.61; H109 4.63 3.82 18.11; H110 5.65 4.08 19.53; C111 8.59 4.54 16.31; H112 9.04 3.63 15.95; H113 8.12 5.12 15.50; H114 9.25 5.06 17.02", "saddle 1": "F29 11.43 6.28 16.39; F31 5.85 5.69 15.08; F36 6.26 9.38 16.48; F40 10.29 8.64 15.68; F43 10.84 7.34 13.71; F58 8.50 7.14 16.59; F64 8.34 6.78 13.88; F81 10.53 4.93 14.13; Hf101 9.87 6.57 15.38; Zn106 7.32 5.11 17.38; C107 5.93 5.65 18.56; H108 5.69 6.70 18.40; H109 5.02 5.06 18.40; H110 6.24 5.52 19.60; C111 8.77 4.38 16.28; H112 8.84 3.30 16.39; H113 8.60 4.50 15.20; H114 9.80 4.66 16.57", "saddle 2": "F29 11.22 6.21 16.59; F31 5.95 5.96 15.14; F36 6.17 9.32 16.47; F40 10.27 8.65 15.71; F43 10.88 7.27 13.76; F58 8.30 7.31 16.48; F64 8.37 6.88 13.82; F81 10.59 4.89 14.14; Hf101 9.80 6.47 15.39; Zn106 6.93 6.11 17.10; C107 5.84 5.49 18.54; H108 5.12 6.26 18.82; H109 5.30 4.60 18.22; H110 6.46 5.24 19.40; C111 8.67 4.58 15.92; H112 8.00 4.35 16.77; H113 8.12 4.28 15.01; H114 9.47 3.84 16.06", "the path's end": "F29 11.19 6.20 16.62; F31 5.84 6.16 15.35; F36 6.17 9.17 16.43; F40 10.29 8.68 15.75; F43 10.88 7.27 13.77; F58 8.29 7.37 16.45; F64 8.36 6.89 13.82; F81 10.60 4.88 14.15; Hf101 9.77 6.44 15.41; Zn106 6.57 7.12 17.24; C107 5.53 6.58 18.75; H108 4.76 7.32 18.94; H109 5.06 5.62 18.53; H110 6.16 6.47 19.63; C111 8.60 4.63 15.93; H112 8.01 4.69 16.85; H113 7.89 4.46 15.10; H114 9.23 3.75 16.01"}, "run_times": ["search for a molecule's low forms with the learned potential OrbMol-v2, 2 runs (6 to 9 atoms): 13 to 14 s each on 8 vCPUs (AMD EPYC, Intel Xeon).", "search for the step's paths with the learned potential PET-MAD and D3(BJ) (114 atoms): 5,886 s on 16 vCPUs (AMD EPYC).", "r²SCAN+rVV10 relaxation, with the learned potential PET-MAD choosing the steps, 12 runs (105 to 114 atoms): 44 to 254 s each on 16 vCPUs (AMD EPYC, Intel Xeon).", "r²SCAN+rVV10 single point, with a search for lower electronic states, 17 runs (105 to 114 atoms): 84 to 486 s each on 16 vCPUs (AMD EPYC, Intel Xeon, Intel Xeon 6975P-C).", "r²SCAN+rVV10 relaxation of a molecule in the DFT code, with the learned potential PET-MAD choosing the steps, 3 runs (6 to 9 atoms): 24 to 36 s each on 8 vCPUs (AMD EPYC).", "r²SCAN+rVV10 single point of a molecule in the DFT code, with a search for lower electronic states, 5 runs (6 to 9 atoms): 26 to 43 s each on 8 vCPUs (AMD EPYC).", "r²SCAN+rVV10 search for saddles and their ends in the DFT code, with the learned potential PET-MAD choosing the steps (114 atoms): 1,558 s on 16 vCPUs (AMD EPYC).", "rev-vdW-DF2 single point of a molecule in the DFT code, with a search for lower electronic states, 4 runs (6 to 9 atoms): 17 to 29 s each on 8 vCPUs (AMD EPYC, Intel Xeon).", "RPBE single point of a molecule in the DFT code, with a search for lower electronic states, 4 runs (6 to 9 atoms): 10 to 16 s each on 8 vCPUs (AMD EPYC, Intel Xeon).", "HSE06-D3(BJ) single point of a molecule in the DFT code, with a search for lower electronic states, 4 runs (6 to 9 atoms): 28 to 40 s each on 8 vCPUs (AMD EPYC, Intel Xeon).", "ωB97M-V single point of a molecule in the DFT code, with a search for lower electronic states, 2 runs (6 to 9 atoms): 78 to 161 s each on 8 vCPUs (Intel Xeon).", "rev-vdW-DF2 single point, with a search for lower electronic states, 3 runs (105 to 108 atoms): 50 to 124 s each on 16 vCPUs (AMD EPYC, Intel Xeon).", "RPBE single point, with a search for lower electronic states, 3 runs (105 to 108 atoms): 32 to 109 s each on 16 vCPUs (AMD EPYC, Intel Xeon).", "HSE06-D3(BJ) single point, with a search for lower electronic states, 2 runs (105 atoms): 20 to 21 s each on one H200.", "ωB97M-V single point, with a search for lower electronic states, 2 runs (105 atoms): 39 to 47 s each on one H200.", "rev-vdW-DF2 single points on 6 structures in the DFT code, with a search for lower electronic states (114 atoms): 565 s on 16 vCPUs (Intel Xeon 6975P-C).", "RPBE single points on 6 structures in the DFT code, with a search for lower electronic states (114 atoms): 1,088 s on 16 vCPUs (Intel Xeon).", "HSE06-D3(BJ) single points on 6 structures in the DFT code, with a search for lower electronic states (114 atoms): 123 s on one H100.", "ωB97M-V single points on 6 structures in the DFT code, with a search for lower electronic states (114 atoms): 301 s on one H100.", "r²SCAN+rVV10 force constants by finite differences in the DFT code, 7 runs (105 to 114 atoms): 620 to 1,691 s each on 16 vCPUs (AMD EPYC, Intel Xeon 6975P-C).", "r²SCAN+rVV10 force constants by finite differences in the DFT code, 2 runs (6 to 9 atoms): 171 to 254 s each on 8 vCPUs (Intel Xeon).", "search for bound states with the learned potential PET-MAD and D3(BJ) (114 atoms): 278 s on 16 vCPUs (Intel Xeon).", "search for low forms with the learned potential PET-MAD and D3(BJ) (108 atoms): 823 s on 16 vCPUs (AMD EPYC).", "HSE06-D3(BJ) single point, with a search for lower electronic states (108 atoms): 1,756 s on 16 vCPUs (Intel Xeon).", "ωB97M-V single point, with a search for lower electronic states (108 atoms): 4,780 s on 16 vCPUs (AMD EPYC 9755).", "r²SCAN+rVV10 relaxation of a molecule in the DFT code, with the learned potential OrbMol-v2 choosing the steps, 2 runs (6 to 9 atoms): 19 to 20 s each on 16 vCPUs (AMD EPYC).", "a run of the DFT code that needed more memory, 2 runs (6 to 9 atoms): 49 to 50 s each on 8 vCPUs (AMD EPYC).", "ωB97M-V single point of a molecule in the DFT code, with a search for lower electronic states, 2 runs (6 to 9 atoms): 17 to 18 s each on one H200."]}